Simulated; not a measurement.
{"formula": "Fe5Co", "space_group": "C2/m", "property": "magnetic moments under pressure", "method": {"name": "r²SCAN, from cells of slightly less and more volume with the shape and atoms relaxed, at 0 K", "program": "dft", "known_error": "In our tests of r²SCAN on three strongly magnetic metals, the net moment's fall with pressure was within 12% of the measured one in two of them, but three times too small in YFe₂, and in 29 crystals whose d ln m/d ln V was 1 or more, another meta-GGA found no magnetic order in half, and typically differed by a factor of two in the rest."}, "notes": ["The remaining notes are on the crystal's structure and ground state.", "r²SCAN puts the magnetic metals Cr, Fe and Co too low in energy beside many of their compounds, so one that has been made can seem unstable, most of all where that element is among its competing phases.", "r²SCAN can give a metal moments that are too large, or that the real one lacks, and can choose the wrong order."], "structure": {"cell": {"a": 9.03, "b": 2.843, "c": 5.699, "beta": 108.68}, "sites": [["Fe", "2a", 0, 0, 0], ["Fe", "4i", 0.3366, 0, 0.6653], ["Fe", "4i", 0.3347, 0, 0.1704], ["Co", "2c", 0, 0, 0.5]], "relaxed_in": "r²SCAN", "starting_structure": "a calculated one from the Alexandria database"}, "values": {"log_moment_slope_with_log_volume": 0.46, "hydrostatic_bulk_modulus_GPa": 191}, "ground_state": {"method": "r²SCAN", "program": "dft", "energy_above_hull_meV_per_atom": 1, "magnetic_order": "ferromagnetic"}, "notes_on_the_results": {"notes": ["With 2% less and more volume (steps of 0.02 in ln V), and the shape and atoms relaxed, in the same magnetic order, the pressure changes by +3.93 and −3.73 GPa, which is a bulk modulus of 191 GPa. Each 1% of volume changes a by 0.36%, b by 0.32% and c by 0.34%, and the angles too.", "The integral of the spin density's size, which is 2.83 μB per atom, changes by −1.00% when squeezed and by +0.83% when stretched, so d ln m/d ln V is 0.46. The net moment changes by −0.115 and +0.077 μB per formula unit."]}, "run_times": {"this_property": ["r²SCAN relaxation in a fixed cell, 9 runs (6 atoms, 1,152 k-points, spin-polarised): from 16 s (1 step) to 37 s (3 steps) on 16 vCPUs (AMD EPYC), summing to 3.8 min."]}}